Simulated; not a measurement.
{"formula": "SrAl2(PO4)2F2", "space_group": "P2_12_12_1", "property": "phonon spectrum", "method": {"name": "harmonic phonons by finite displacements in r²SCAN", "program": "The DFT code for the forces and phonopy 4.13 for the interpolation, with our own scripts for the force constants and sums", "known_error": "In our tests of r²SCAN on insulators without moments, the highest optical frequency at Γ, without any longitudinal shift, was typically 1.3% from the measured one (91 crystals) and the entropy at 298 K 1.2% (62), with nine in ten within about 6 and 4%, but one soft polar mode was 30% too low."}, "notes": ["The force constants are from frozen waves at 8 distinct wavevectors, on a superlattice that is at least 9 Å across.", "The LO–TO splitting is from Born charges and ε∞ found by perturbation theory with r²SCAN.", "The optical frequencies at Γ are without the shift of the longitudinal modes.", "On a superlattice under 10 Å across the displacements may be off by 5% or more, since it has few of the long waves on which they rest.", "The sums over the modes are given whether or not the crystal survives to each temperature, and leave out anharmonicity and thermal expansion.", "An instability between the calculated wavevectors could be missed, as could a weak one to a uniform strain.", "The Debye temperature is that of a Debye spectrum with the same mean frequency, and can lie far from the usual one, which rests on the sound waves.", "The dispersion's lines are in the reciprocal axes of the conventional cell, and run from Γ up to the wave that doubles the primitive cell. A point with * is interpolated, which is least sure for the lowest branches, and can make a real mode imaginary. At ζ = 0 the longitudinal modes have their shift for that direction. On a superlattice under 10 Å across, a low mode with * can be off by half or more, as one was in our test of HfVGe. Only the lowest and the highest modes are listed, and … stands for the rest.", "Wavevectors q are in the reciprocal axes of the conventional cell.", "The remaining notes are on the crystal's structure and ground state.", "The gap in r²SCAN is typically 20 to 30% too narrow, by our tests."], "values": {"has_imaginary_modes": false, "highest_frequency_cm-1": 1186, "optical_frequencies_at_gamma_cm-1": [37, 41, 42, 59, 89, 90, 96, 102, 106, 106, 119, 125, 126, 132, 133, 140, 142, 151, 153, 159, 163, 164, 171, 172, 172, 196, 196, 203, 203, 205, 209, 214, 217, 220, 222, 224, 227, 230, 235, 236, 244, 252, 252, 256, 258, 265, 268, 269, 273, 273, 274, 285, 289, 291, 294, 295, 308, 311, 320, 325, 327, 327, 329, 337, 337, 338, 341, 343, 349, 349, 349, 354, 355, 356, 356, 367, 368, 401, 404, 408, 410, 421, 427, 432, 433, 434, 437, 439, 446, 448, 451, 458, 461, 462, 465, 473, 479, 481, 489, 490, 491, 495, 503, 503, 510, 510, 517, 524, 524, 532, 535, 537, 539, 540, 542, 546, 553, 563, 565, 573, 576, 580, 581, 583, 583, 587, 588, 605, 606, 624, 627, 630, 634, 635, 636, 650, 660, 684, 690, 693, 699, 708, 711, 721, 740, 985, 987, 994, 995, 996, 999, 1004, 1011, 1019, 1021, 1024, 1026, 1031, 1033, 1036, 1038, 1041, 1044, 1055, 1061, 1073, 1083, 1095, 1095, 1117, 1119, 1123, 1135, 1145, 1147, 1155, 1164], "highest_longitudinal_frequency_at_gamma_cm-1": 1186, "frequencies_at_zone_boundary_cm-1": {"q = (0, 0, 1/2)": [36, 36, 42, 42, 56, 56, 82, 82, 97, 97, 103, 103, 115, 115, 118, 118, 132, 132, 140, 140, 146, 146, 158, 158, 163, 163, 178, 178, 187, 187, 201, 201, 206, 206, 214, 214, 220, 220, 229, 229, 231, 231, 242, 242, 256, 256, 257, 257, 264, 264, 271, 271, 277, 277, 287, 287, 293, 293, 304, 304, 312, 312, 325, 325, 334, 334, 339, 339, 343, 343, 346, 346, 354, 354, 356, 356, 365, 365, 371, 371, 381, 381, 422, 422, 427, 427, 435, 435, 439, 439, 442, 442, 451, 451, 455, 455, 468, 468, 478, 478, 488, 488, 495, 495, 504, 504, 508, 508, 514, 514, 522, 522, 535, 535, 539, 539, 543, 543, 550, 550, 570, 570, 573, 573, 576, 576, 588, 588, 588, 588, 605, 605, 629, 629, 633, 633, 639, 639, 654, 654, 684, 684, 696, 696, 720, 720, 732, 732, 986, 986, 996, 996, 999, 999, 1007, 1007, 1024, 1024, 1026, 1026, 1032, 1032, 1040, 1040, 1044, 1044, 1068, 1068, 1084, 1084, 1107, 1107, 1117, 1117, 1140, 1140, 1145, 1145, 1160, 1160], "q = (0, 1/2, 0)": [37, 37, 41, 41, 59, 59, 79, 79, 91, 91, 105, 105, 119, 119, 119, 119, 138, 138, 141, 141, 152, 152, 155, 155, 164, 164, 169, 169, 184, 184, 202, 202, 209, 209, 213, 213, 219, 219, 224, 224, 233, 233, 246, 246, 252, 252, 260, 260, 264, 264, 273, 273, 278, 278, 282, 282, 289, 289, 312, 312, 317, 317, 324, 324, 328, 328, 335, 335, 339, 339, 342, 342, 352, 352, 356, 356, 364, 364, 383, 383, 401, 401, 408, 408, 429, 429, 431, 431, 435, 435, 438, 438, 450, 450, 459, 459, 464, 464, 472, 472, 489, 489, 492, 492, 502, 502, 513, 513, 520, 520, 526, 526, 533, 533, 536, 536, 540, 540, 548, 548, 569, 569, 578, 578, 581, 581, 590, 590, 592, 592, 600, 600, 624, 624, 631, 631, 635, 635, 664, 664, 686, 686, 704, 704, 708, 708, 736, 736, 990, 990, 995, 995, 998, 998, 1009, 1009, 1020, 1020, 1024, 1024, 1032, 1032, 1039, 1039, 1052, 1052, 1062, 1062, 1084, 1084, 1101, 1101, 1129, 1129, 1134, 1134, 1152, 1152, 1159, 1159], "q = (0, 1/2, 1/2)": [44, 44, 44, 44, 79, 79, 81, 81, 94, 94, 104, 104, 113, 113, 118, 118, 140, 140, 146, 146, 150, 150, 153, 153, 168, 168, 171, 171, 177, 177, 181, 181, 205, 205, 205, 205, 224, 224, 225, 225, 240, 240, 242, 242, 254, 254, 259, 259, 266, 266, 266, 266, 281, 281, 281, 281, 304, 304, 305, 305, 314, 314, 319, 319, 335, 335, 337, 337, 345, 345, 350, 350, 355, 355, 355, 355, 373, 373, 374, 374, 390, 390, 409, 409, 428, 428, 429, 429, 442, 442, 443, 443, 446, 446, 454, 454, 465, 465, 468, 468, 498, 498, 500, 500, 508, 508, 512, 512, 516, 516, 518, 518, 531, 531, 536, 536, 541, 541, 553, 553, 569, 569, 571, 571, 582, 582, 590, 590, 594, 594, 598, 598, 629, 629, 629, 629, 635, 635, 658, 658, 684, 684, 690, 690, 725, 725, 734, 734, 990, 990, 991, 991, 1002, 1002, 1003, 1003, 1023, 1023, 1026, 1026, 1033, 1033, 1034, 1034, 1052, 1052, 1062, 1062, 1086, 1086, 1096, 1096, 1133, 1133, 1134, 1134, 1152, 1152, 1157, 1157], "q = (1/2, 0, 1/2)": [69, 69, 74, 74, 110, 110, 115, 115, 126, 126, 127, 127, 145, 145, 146, 146, 151, 151, 158, 158, 164, 164, 173, 173, 197, 197, 199, 199, 202, 202, 210, 210, 220, 220, 222, 222, 238, 238, 240, 240, 250, 250, 256, 256, 258, 258, 262, 262, 271, 271, 272, 272, 280, 280, 282, 282, 291, 291, 292, 292, 303, 303, 307, 307, 326, 326, 327, 327, 333, 333, 334, 334, 349, 349, 352, 352, 376, 376, 379, 379, 387, 387, 388, 388, 396, 396, 405, 405, 414, 414, 419, 419, 422, 422, 432, 432, 464, 464, 467, 467, 492, 492, 492, 492, 507, 507, 509, 509, 516, 516, 521, 521, 528, 528, 538, 538, 566, 566, 566, 566, 573, 573, 581, 581, 591, 591, 593, 593, 609, 609, 609, 609, 620, 620, 621, 621, 638, 638, 638, 638, 693, 693, 698, 698, 711, 711, 712, 712, 984, 984, 989, 989, 996, 996, 997, 997, 1020, 1020, 1022, 1022, 1042, 1042, 1042, 1042, 1046, 1046, 1056, 1056, 1069, 1069, 1074, 1074, 1129, 1129, 1135, 1135, 1172, 1172, 1176, 1176], "q = (1/2, 0, 0)": [70, 70, 75, 75, 103, 103, 119, 119, 125, 125, 131, 131, 137, 137, 150, 150, 157, 157, 159, 159, 169, 169, 174, 174, 183, 183, 198, 198, 208, 208, 212, 212, 220, 220, 223, 223, 227, 227, 241, 241, 248, 248, 257, 257, 260, 260, 265, 265, 271, 271, 273, 273, 277, 277, 287, 287, 289, 289, 291, 291, 305, 305, 317, 317, 319, 319, 327, 327, 333, 333, 336, 336, 341, 341, 359, 359, 373, 373, 380, 380, 383, 383, 389, 389, 395, 395, 399, 399, 408, 408, 425, 425, 429, 429, 442, 442, 462, 462, 467, 467, 486, 486, 489, 489, 498, 498, 512, 512, 518, 518, 523, 523, 526, 526, 546, 546, 565, 565, 568, 568, 573, 573, 583, 583, 590, 590, 594, 594, 605, 605, 612, 612, 619, 619, 622, 622, 637, 637, 639, 639, 691, 691, 698, 698, 710, 710, 715, 715, 983, 983, 990, 990, 996, 996, 997, 997, 1018, 1018, 1026, 1026, 1035, 1035, 1040, 1040, 1050, 1050, 1059, 1059, 1068, 1068, 1075, 1075, 1128, 1128, 1136, 1136, 1167, 1167, 1179, 1179], "q = (1/2, 1/2, 0)": [70, 70, 74, 74, 103, 103, 120, 120, 123, 123, 129, 129, 141, 141, 148, 148, 160, 160, 163, 163, 164, 164, 169, 169, 195, 195, 199, 199, 200, 200, 207, 207, 218, 218, 229, 229, 237, 237, 238, 238, 249, 249, 249, 249, 262, 262, 265, 265, 272, 272, 272, 272, 277, 277, 285, 285, 291, 291, 294, 294, 305, 305, 309, 309, 322, 322, 324, 324, 330, 330, 336, 336, 347, 347, 357, 357, 364, 364, 376, 376, 386, 386, 386, 386, 407, 407, 408, 408, 414, 414, 419, 419, 430, 430, 438, 438, 458, 458, 460, 460, 488, 488, 493, 493, 510, 510, 511, 511, 516, 516, 521, 521, 532, 532, 534, 534, 563, 563, 568, 568, 575, 575, 580, 580, 590, 590, 593, 593, 608, 608, 608, 608, 620, 620, 622, 622, 638, 638, 640, 640, 694, 694, 695, 695, 711, 711, 715, 715, 985, 985, 987, 987, 997, 997, 997, 997, 1018, 1018, 1026, 1026, 1034, 1034, 1041, 1041, 1054, 1054, 1056, 1056, 1068, 1068, 1072, 1072, 1129, 1129, 1135, 1135, 1168, 1168, 1179, 1179], "q = (1/2, 1/2, 1/2)": [72, 72, 72, 72, 114, 114, 114, 114, 124, 124, 124, 124, 144, 144, 144, 144, 155, 155, 155, 155, 174, 174, 174, 174, 197, 197, 197, 197, 205, 205, 205, 205, 222, 222, 222, 222, 239, 239, 239, 239, 249, 249, 249, 249, 261, 261, 261, 261, 271, 271, 271, 271, 281, 281, 281, 281, 292, 292, 292, 292, 309, 309, 309, 309, 318, 318, 318, 318, 340, 340, 340, 340, 347, 347, 347, 347, 374, 374, 374, 374, 387, 387, 387, 387, 405, 405, 405, 405, 414, 414, 414, 414, 437, 437, 437, 437, 457, 457, 457, 457, 495, 495, 495, 495, 511, 511, 511, 511, 518, 518, 518, 518, 530, 530, 530, 530, 565, 565, 565, 565, 578, 578, 578, 578, 591, 591, 591, 591, 608, 608, 608, 608, 621, 621, 621, 621, 639, 639, 639, 639, 695, 695, 695, 695, 713, 713, 713, 713, 987, 987, 987, 987, 996, 996, 996, 996, 1021, 1021, 1021, 1021, 1042, 1042, 1042, 1042, 1052, 1052, 1052, 1052, 1070, 1070, 1070, 1070, 1132, 1132, 1132, 1132, 1174, 1174, 1174, 1174]}, "dispersion_cm-1": {"(ζ, 0, 0)": {"ζ = 0": [0, 0, 0, 37, 41, 42, 79, 89, 90, 96, 102, 106, 106, 119, 125, 126, 132, "…", 1135, 1145, 1147, 1164, 1186], "ζ = 1/4*": [58, 58, 64, 72, 73, 87, 108, 115, 116, 116, 123, 124, 131, 131, 138, "…", 1139, 1152, 1161, 1166, 1183], "ζ = 1/2": [69, 69, 75, 75, 103, 103, 119, 119, 125, 125, 131, 131, 137, 137, 150, 150, 157, 157, 159, 159, 169, 169, 174, 174, 183, 183, 198, 198, 208, 208, "…", 1075, 1075, 1128, 1128, 1136, 1136, 1167, 1167, 1179, 1179]}, "(0, ζ, 0)": {"ζ = 0": [0, 0, 0, 37, 41, 45, 59, 89, 90, 96, 102, 106, 106, 119, 125, 126, 132, "…", 1140, 1147, 1155, 1156, 1164], "ζ = 1/4*": [23, 33, 38, 42, 44, 52, 63, 80, 91, 92, 105, 110, 111, 115, 126, "…", 1138, 1148, 1155, 1156, 1162], "ζ = 1/2": [37, 37, 41, 41, 59, 59, 79, 79, 91, 91, 105, 105, 119, 119, 119, 119, 138, 138, 141, 141, 152, 152, 155, 155, 164, 164, 169, 169, 184, 184, "…", 1101, 1101, 1129, 1129, 1134, 1134, 1152, 1152, 1159, 1159]}, "(0, 0, ζ)": {"ζ = 0": [0, 0, 0, 37, 42, 42, 59, 89, 90, 96, 102, 106, 106, 119, 125, 126, 132, "…", 1142, 1145, 1147, 1155, 1164], "ζ = 1/4*": [22, 31, 39, 40, 43, 52, 65, 79, 95, 96, 100, 108, 115, 115, 122, "…", 1142, 1145, 1147, 1157, 1163], "ζ = 1/2": [36, 36, 42, 42, 56, 56, 82, 82, 97, 97, 103, 103, 115, 115, 118, 118, 131, 131, 140, 140, 146, 146, 158, 158, 163, 163, 178, 178, 187, 187, "…", 1107, 1107, 1117, 1117, 1140, 1140, 1145, 1145, 1160, 1160]}}, "density_of_states": {"bin_width_cm-1": 100, "percent_of_modes": [4, 13, 16, 14, 12, 14, 8, 3, 0, 4, 10, 5]}, "mean_frequency_cm-1": 495, "mean_frequency_by_element_cm-1": {"Sr": 128, "Al": 437, "P": 663, "O": 546, "F": 365}, "debye_temperature_of_the_mean_frequency_K": 950, "widest_gap_cm-1": 243, "branch_groups": [{"branches": 140, "range_cm-1": [0, 667], "kinetic_energy_percent": {"O": 49, "F": 17, "Al": 16}}, {"branches": 8, "range_cm-1": [681, 740], "kinetic_energy_percent": {"O": 64, "P": 20, "Al": 13}}, {"branches": 32, "range_cm-1": [983, 1186], "kinetic_energy_percent": {"O": 69, "P": 30}}], "zero_point_energy_meV_per_atom": 92.1, "vibrational_free_energy_meV_per_atom": {"50 K": 92, "100 K": 91, "200 K": 85, "298 K": 73, "600 K": 4, "1000 K": -138}, "vibrational_entropy_J_per_K_mol_atoms": {"50 K": 0.8, "100 K": 3.1, "200 K": 9.1, "298 K": 14.7, "600 K": 28.1, "1000 K": 39.7}, "isochoric_heat_capacity_J_per_K_mol_atoms": {"50 K": 1.8, "100 K": 5.5, "200 K": 12.0, "298 K": 16.1, "600 K": 21.6, "1000 K": 23.6}, "isochoric_specific_heat_at_298_K_J_per_g_K": 0.655, "mean_on_site_force_constant_N_per_m": {"Sr": 117, "Al": 345, "P": 1048, "O": 376, "F": 182}, "rms_displacement_along_one_axis_at_298_K_Å": {"Sr": 0.107, "Al": 0.063, "P": 0.059, "O": 0.08, "F": 0.086}, "rms_displacement_along_one_axis_at_0_K_Å": {"Sr": 0.045, "Al": 0.042, "P": 0.037, "O": 0.054, "F": 0.056}, "rms_displacement_by_axis_at_298_K_Å": {"Sr": {"a": 0.147, "b": 0.081, "c": 0.077}, "Al": {"a": 0.061, "b": 0.063, "c": 0.064}, "P": {"a": 0.059, "b": 0.059, "c": 0.06}, "O": {"a": 0.084, "b": 0.078, "c": 0.079}, "F": {"a": 0.087, "b": 0.084, "c": 0.087}}}, "structure": {"cell": {"a": 4.668, "b": 12.029, "c": 12.206}, "sites": [["Sr", "4a", 0.2473, 0.0042, 0.2633], ["Al", "4a", 0.0054, 0.1439, 0.5021], ["Al", "4a", 0.2475, 0.2499, 0.1067], ["P", "4a", 0.0278, 0.5345, 0.4993], ["P", "4a", 0.2459, 0.2599, 0.7165], ["O", "4a", 0.0118, 0.8058, 0.7188], ["O", "4a", 0.0324, 0.7936, 0.2933], ["O", "4a", 0.092, 0.1055, 0.0948], ["O", "4a", 0.0983, 0.6045, 0.6026], ["O", "4a", 0.1305, 0.6424, 0.1494], ["O", "4a", 0.1506, 0.1618, 0.644], ["O", "4a", 0.2003, 0.9518, 0.9593], ["O", "4a", 0.214, 0.5262, 0.9528], ["F", "4a", 0.0165, 0.2919, 0.9937], ["F", "4a", 0.2145, 0.2632, 0.4614]], "relaxed_in": "r²SCAN", "starting_structure": "a measured one from the Crystallography Open Database"}, "ground_state": {"method": "r²SCAN", "program": "dft", "energy_above_hull_meV_per_atom": 0, "magnetic_order": "none"}, "notes_on_the_results": {"notes": ["The zone's boundary is listed only where a wave doubles the cell. The softest mode there has 69% of its kinetic energy on Sr and 15% on O. Sr moves furthest."]}, "run_times": {"this_property": ["r²SCAN single point, 406 runs: from 11 s (60 atoms, 24 k-points) to 1.9 min (120 atoms, 12 k-points) on 16 vCPUs, summing to 5.9 h.", "r²SCAN DFPT permittivity and Born charges with their ground state (60 atoms, 12 k-points, further k-points of its own for the field's response): 84 s on 16 vCPUs (Intel Xeon).", "phonopy, phonon spectrum and thermal properties from given force constants (60 atoms): 14 s on 4 vCPUs (AMD EPYC).", "phonopy, phonon density of states from given force constants (60 atoms): 6 s on 4 vCPUs (AMD EPYC).", "phonopy, phonon dispersion from given force constants (60 atoms): 3 s on 4 vCPUs (AMD EPYC).", "Together these used 95 vCPU-hours."]}}